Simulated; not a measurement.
{"formula": "Zr6MnAu", "space_group": "I4/mmm", "property": "magnetic moments under pressure", "method": {"name": "r²SCAN, from cells of slightly less and more volume with the shape and atoms relaxed, at 0 K", "program": "dft", "known_error": "In our tests of r²SCAN on three strongly magnetic metals, the net moment's fall with pressure was within 12% of the measured one in two of them, but three times too small in YFe₂, and in 29 crystals whose d ln m/d ln V was 1 or more, another meta-GGA found no magnetic order in half, and typically differed by a factor of two in the rest."}, "notes": ["The values leave out spin–orbit coupling.", "The remaining notes are on the crystal's structure and ground state.", "r²SCAN can give a metal moments that are too large, or that the real one lacks, and can choose the wrong order."], "caution": "The crystal's structure or ground state is in some doubt; see the notes after the results.", "values": {"log_moment_slope_with_log_volume": 1.16, "hydrostatic_bulk_modulus_GPa": 98.5}, "structure": {"cell": {"a": 4.752, "c": 15.048}, "sites": [["Zr", "4e", 0, 0, 0.2466], ["Zr", "8g", 0, 0.5, 0.1136], ["Mn", "2a", 0, 0, 0], ["Au", "2b", 0, 0, 0.5]], "relaxed_in": "r²SCAN", "starting_structure": "a guess, made by putting other elements into a known structure and scaling its cell"}, "ground_state": {"method": "r²SCAN", "program": "dft", "energy_above_hull_meV_per_atom": 114, "magnetic_order": "ferromagnetic", "kind_of_order_is_decided_in_this_method": false}, "notes_on_the_results": {"notes": ["With 2% less and more volume (steps of 0.02 in ln V), and the shape and atoms relaxed, in the same magnetic order, the pressure changes by +2.05 and −1.89 GPa, which is a bulk modulus of 98.5 GPa. Each 1% of volume changes a by 0.18% and c by 0.65%.", "The integral of the spin density's size, which is 0.65 μB per atom, changes by −2.34% when squeezed and by +2.30% when stretched, so d ln m/d ln V is 1.16. The net moment changes by −0.029 and +0.042 μB per formula unit.", "The remaining notes are on the crystal's structure and ground state.", "The magnetic order is undecided, since the lowest states are too close to rank with confidence."]}, "run_times": {"this_property": ["r²SCAN relaxation in a fixed cell, 7 runs (8 atoms, 512 k-points, spin-polarised): from 7 s (1 step) to 18 s (3 steps) on 16 vCPUs, summing to 86 s."]}}